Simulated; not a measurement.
{"material": "amorphous SiO₂/largely crystalline HfO₂ with an oxide layer of 75% Ba and 25% Lu", "family": "dipole layers between amorphous silica and largely crystalline hafnia", "design": {"dopant": "Ba", "codopant": "Lu", "share": 25}, "added_cations_1e14_per_cm2": {"Ba": 5.44, "Lu": 1.81}, "method": "Learned potentials made this structure. NEP89 quenched the two films, and PET-MAD relaxed them, and then, with every mass set to 25 u, melted the middle of the stack at 5000 K, held it at 3200 K for 4.5 ps, cooled it to 1400 K in 9 ps and then to 100 K, and relaxed it. r²SCAN at 500 eV (PAW, Γ point, dipole correction) then relaxed it for up to 12 steps, towards 0.12 eV/Å. Atoms tagged 0 stayed where the potentials put them, and those tagged 2 moved as one body. The undoped stacks' and crystalline oxides' values were calculated beforehand in the DFT code, with the same PAW files. A threshold shift is the vacuum step of a blank, which is the same stack with a layer of HfO₂, less this stack's.", "check_against_measurements": "This method missed its check: for six elements, differences between mean shifts were 0.32 V off, where 0.25 was allowed and predicting no change gives 0.44. That supports a large change's direction, and not its size. The other quantities are unchecked. No measured shift was compared for Ba. No measured shift was compared for Lu.", "limits": "There is no silicon channel, gate metal or fixed charge, and the layer was put at the interface by hand. The potentials have no explicit long-range electrostatics. PET-MAD's energies favour large dipoles more than r²SCAN's do, so it probably exaggerates differences between layers. The slab's free faces can set its gap. The melt's height is fixed by an assumed volume for each oxide, which the added thickness mostly repeats.", "note": "This is one small glass. Its step scatters from glass to glass by 0.6 to 1.2 V, depending on the layer, so only the mean of many is a prediction. A state's shares are as the DFT code divides it among the atoms, and another division would give other shares.", "zero_of_the_shifts": "The blank only adds HfO₂ to HfO₂, which should shift nothing, yet its vacuum step lies 0.26 ± 0.05 V from that of the stack with no layer, for an unknown cause. So the zero of these shifts is unsure by about that much, and those from the blank were mostly more negative than the measured ones.", "threshold_shift_of_all_cells_V": {"mean": -1.091, "standard_error": 0.083, "cells": 128, "mean_from_the_stack_with_no_layer": -0.827}, "r2SCAN": {"vacuum_step_hafnia_less_silica_eV": -1.635, "slab_gap_eV": 3.852, "highest_filled_state_shares": {"Si": 0.04, "O": 0.96, "Hf": 0.0, "Ba": 0.0, "Lu": 0.0}, "lowest_empty_state_shares": {"Si": 0.0, "O": 0.39, "Hf": 0.61, "Ba": 0.0, "Lu": 0.0}, "threshold_shift_V": -0.149, "largest_force_left_eV_per_angstrom": 0.115, "dopants": {"Ba": {"effective_coordination_number": 5.66, "oxygen_bond_angstrom": 2.731, "share_of_its_oxygens_on_Si": 0.58, "share_of_its_oxygens_on_Hf": 0.54}, "Lu": {"effective_coordination_number": 5.73, "oxygen_bond_angstrom": 2.235, "share_of_its_oxygens_on_Si": 0.64, "share_of_its_oxygens_on_Hf": 0.36}}, "Si_O_Si_bridges": 42, "oxygens_on_one_Si": 13, "O_O_bonds": 0}, "structure_from_the_learned_potentials": {"cell_angstrom": [10.5, 10.5, 30.0], "elements": "Si Si Si O O Si O Si O O O O O Si O Si O Si O O O Si O O Si O O O O O Si Si Si O Si Si O Si O O O O Si O Si O O O O O Si Si O O O Si Si O O O Si O O Si O O O O O O O O O O Hf O Hf Hf Hf O O Hf O O O O O O Hf Hf O Hf Hf O O Hf Hf O O Hf Hf Hf O O O Hf O Hf O Hf Hf O O O O O Hf O O Hf O O O O O O O O O O Hf O O O O O Hf O O Hf O O O Hf Ba Ba O Lu O Ba O Ba O Ba O O O Lu Ba O O", "tags": "01111111100001010101110111110010001100111110011111000000000100001001011121112222112112211221212212122121211122121112112211112121121122212122222111111111111111111", "positions_angstrom": [[6.223, 4.49, 6.777], [6.267, 4.578, 9.787], [8.235, 2.556, 10.946], [3.465, 3.233, 12.329], [0.187, 8.037, 18.629], [0.305, 5.731, 11.483], [0.527, 4.957, 10.038], [6.063, 0.998, 14.413], [9.48, 5.939, 12.43], [4.187, 0.811, 6.127], [7.568, 8.087, 6.228], [6.368, 3.982, 8.305], [7.666, 4.291, 6.029], [8.561, 7.286, 12.841], [9.73, 7.758, 7.71], [3.903, 1.644, 12.192], [4.166, 2.169, 8.321], [8.947, 1.898, 13.971], [9.373, 4.705, 7.964], [8.808, 2.578, 12.484], [5.893, 2.162, 15.503], [3.978, 6.182, 10.609], [4.89, 8.663, 6.582], [2.806, 6.85, 9.676], [0.35, 8.247, 17.001], [7.05, 5.939, 9.996], [7.687, 7.608, 11.557], [7.898, 1.013, 10.581], [3.679, 10.112, 8.42], [10.27, 10.38, 7.437], [7.24, 10.309, 9.695], [9.988, 9.17, 8.451], [6.169, 7.696, 7.037], [6.127, 0.39, 8.602], [6.612, 7.572, 10.29], [2.78, 4.602, 12.898], [9.416, 6.224, 5.68], [9.2, 7.764, 6.175], [9.444, 3.022, 9.991], [3.5, 5.869, 12.147], [5.806, 9.963, 14.887], [2.499, 9.001, 11.218], [1.791, 8.062, 10.173], [8.571, 9.499, 9.128], [10.389, 3.931, 8.976], [2.959, 4.778, 14.492], [10.246, 1.008, 14.219], [6.891, 3.449, 10.801], [0.626, 7.263, 11.038], [9.363, 8.628, 13.308], [9.216, 4.729, 6.334], [3.746, 9.859, 6.8], [6.428, 7.874, 8.661], [5.076, 3.48, 6.172], [2.205, 9.547, 6.26], [0.645, 10.102, 6.104], [0.906, 2.618, 6.434], [0.977, 9.071, 9.071], [0.717, 1.18, 5.632], [4.656, 4.845, 10.026], [3.995, 2.358, 6.701], [5.842, 6.102, 6.739], [2.51, 2.918, 6.309], [4.596, 0.791, 9.083], [4.326, 1.14, 10.659], [0.59, 2.769, 8.054], [10.373, 3.712, 5.758], [6.404, 9.317, 10.631], [10.183, 8.895, 5.409], [7.668, 6.956, 14.189], [5.312, 1.396, 13.023], [1.218, 4.826, 12.498], [9.763, 4.696, 22.769], [7.485, 4.433, 17.17], [4.596, 5.106, 19.002], [1.299, 4.336, 17.133], [1.014, 0.561, 23.062], [6.263, 8.469, 24.159], [2.759, 3.223, 24.161], [6.263, 9.943, 22.77], [4.49, 1.189, 20.88], [9.641, 1.956, 20.321], [6.262, 1.971, 22.576], [7.917, 0.666, 20.849], [8.049, 0.015, 16.878], [4.511, 1.926, 24.534], [1.013, 1.931, 24.534], [4.053, 7.215, 15.779], [6.331, 2.025, 20.487], [9.762, 3.225, 24.161], [2.764, 9.946, 22.776], [9.866, 7.205, 20.393], [6.26, 3.222, 24.161], [0.782, 3.141, 20.168], [1.013, 7.179, 24.535], [9.766, 8.474, 24.163], [2.651, 2.009, 20.386], [2.763, 1.973, 22.576], [8.804, 2.94, 15.195], [4.512, 0.559, 23.061], [4.51, 5.808, 23.055], [7.814, 10.105, 18.859], [6.266, 7.22, 22.572], [3.026, 8.97, 19.443], [8.008, 1.926, 24.532], [2.81, 5.822, 16.272], [1.099, 5.958, 20.865], [2.635, 7.384, 20.479], [8.014, 7.176, 24.528], [1.012, 5.813, 23.058], [6.519, 7.468, 20.375], [1.009, 4.373, 24.588], [3.146, 3.844, 19.714], [9.088, 2.826, 18.482], [9.779, 5.572, 18.986], [4.511, 4.368, 24.582], [1.216, 4.743, 19.062], [6.559, 1.199, 18.667], [9.769, 1.976, 22.578], [2.763, 8.472, 24.161], [4.535, 6.454, 20.772], [6.414, 6.167, 18.9], [2.722, 6.229, 18.705], [8.341, 8.486, 20.135], [8.011, 4.369, 24.584], [8.051, 6.056, 20.906], [9.765, 9.946, 22.774], [0.922, 8.522, 20.892], [7.684, 0.819, 14.04], [6.262, 4.693, 22.769], [1.17, 9.879, 19.316], [1.037, 0.746, 20.958], [4.514, 7.174, 24.528], [2.761, 7.223, 22.574], [9.773, 7.225, 22.575], [9.816, 0.313, 19.04], [8.011, 5.808, 23.057], [4.331, 4.758, 17.106], [2.759, 4.696, 22.773], [8.012, 0.558, 23.061], [4.515, 9.616, 24.586], [8.011, 9.618, 24.587], [1.015, 9.622, 24.591], [7.944, 4.596, 19.163], [4.288, 9.443, 17.242], [9.565, 5.444, 15.795], [5.926, 3.714, 19.523], [8.134, 9.235, 15.043], [6.111, 8.957, 19.099], [0.488, 10.389, 12.068], [2.324, 1.028, 18.705], [0.627, 1.703, 16.646], [1.17, 7.028, 16.321], [4.43, 8.931, 12.807], [2.807, 0.702, 12.83], [8.083, 3.248, 20.737], [5.093, 7.294, 10.909], [7.514, 2.26, 16.948], [5.897, 5.024, 15.119], [1.194, 9.642, 17.08], [9.384, 8.154, 16.343]]}, "structure_after_r2SCAN": {"cell_angstrom": [10.5, 10.5, 30.0], "elements": "Si Si Si O O Si O Si O O O O O Si O Si O Si O O O Si O O Si O O O O O Si Si Si O Si Si O Si O O O O Si O Si O O O O O Si Si O O O Si Si O O O Si O O Si O O O O O O O O O O Hf O Hf Hf Hf O O Hf O O O O O O Hf Hf O Hf Hf O O Hf Hf O O Hf Hf Hf O O O Hf O Hf O Hf Hf O O O O O Hf O O Hf O O O O O O O O O O Hf O O O O O Hf O O Hf O O O Hf Ba Ba O Lu O Ba O Ba O Ba O O O Lu Ba O O", "tags": "01111111100001010101110111110010001100111110011111000000000100001001011121112222112112211221212212122121211122121112112211112121121122212122222111111111111111111", "positions_angstrom": [[6.223, 4.49, 6.777], [6.268, 4.593, 9.77], [8.212, 2.578, 10.847], [3.445, 3.254, 12.142], [0.575, 8.216, 18.205], [0.405, 5.704, 11.491], [0.578, 4.835, 10.101], [6.264, 1.176, 14.162], [9.602, 6.042, 12.429], [4.187, 0.811, 6.127], [7.568, 8.087, 6.228], [6.368, 3.982, 8.305], [7.666, 4.291, 6.029], [8.77, 7.499, 12.586], [9.73, 7.758, 7.71], [3.989, 1.692, 12.154], [4.166, 2.169, 8.321], [9.162, 2.038, 13.72], [9.373, 4.705, 7.964], [8.984, 2.754, 12.274], [6.117, 2.309, 15.289], [4.045, 6.276, 10.508], [4.89, 8.663, 6.582], [2.975, 7.02, 9.519], [0.681, 8.461, 16.575], [7.084, 5.925, 9.99], [8.051, 7.682, 11.19], [7.866, 1.025, 10.59], [3.679, 10.112, 8.42], [10.27, 10.38, 7.437], [7.239, 10.306, 9.704], [9.988, 9.17, 8.451], [6.169, 7.696, 7.037], [6.127, 0.39, 8.602], [6.696, 7.582, 10.262], [2.851, 4.627, 12.767], [9.416, 6.224, 5.68], [9.2, 7.764, 6.175], [9.352, 2.989, 9.813], [3.36, 5.931, 11.938], [6.018, 10.144, 14.62], [2.547, 9.052, 11.182], [1.876, 8.097, 10.128], [8.571, 9.499, 9.128], [10.389, 3.931, 8.976], [3.263, 4.861, 14.295], [10.421, 1.09, 13.933], [6.852, 3.461, 10.802], [0.803, 7.173, 10.961], [9.611, 8.833, 12.968], [9.216, 4.729, 6.334], [3.746, 9.859, 6.8], [6.428, 7.874, 8.661], [5.076, 3.48, 6.172], [2.205, 9.547, 6.26], [0.645, 10.102, 6.104], [0.906, 2.618, 6.434], [0.977, 9.071, 9.071], [0.717, 1.18, 5.632], [4.666, 4.906, 9.945], [3.995, 2.358, 6.701], [5.842, 6.102, 6.739], [2.51, 2.918, 6.309], [4.596, 0.791, 9.083], [4.271, 1.107, 10.636], [0.59, 2.769, 8.054], [10.373, 3.712, 5.758], [6.423, 9.308, 10.656], [10.183, 8.895, 5.409], [7.798, 7.31, 13.902], [5.48, 1.65, 12.83], [1.232, 4.786, 12.582], [10.122, 4.913, 22.33], [7.825, 4.658, 16.777], [4.963, 5.298, 18.596], [1.615, 4.556, 16.737], [1.373, 0.778, 22.624], [6.622, 8.686, 23.72], [3.118, 3.439, 23.723], [6.622, 10.16, 22.331], [4.847, 1.381, 20.459], [9.996, 2.153, 19.897], [6.622, 2.187, 22.138], [8.272, 0.867, 20.42], [8.368, 0.246, 16.508], [4.87, 2.143, 24.096], [1.372, 2.148, 24.096], [4.332, 7.452, 15.311], [6.684, 2.23, 20.062], [10.122, 3.441, 23.723], [3.123, 10.163, 22.337], [10.222, 7.406, 19.956], [6.619, 3.438, 23.722], [1.145, 3.32, 19.748], [1.372, 7.396, 24.096], [10.125, 8.69, 23.725], [3.015, 2.205, 19.952], [3.122, 2.19, 22.137], [9.105, 3.097, 14.922], [4.872, 0.776, 22.622], [4.87, 6.024, 22.616], [8.168, 10.296, 18.462], [6.625, 7.436, 22.134], [3.376, 9.151, 19.002], [8.368, 2.143, 24.094], [3.146, 6.08, 15.963], [1.453, 6.157, 20.436], [2.982, 7.579, 20.037], [8.373, 7.393, 24.089], [1.371, 6.029, 22.62], [6.871, 7.665, 19.95], [1.368, 4.59, 24.149], [3.501, 4.039, 19.288], [9.422, 3.024, 18.093], [10.13, 5.776, 18.566], [4.87, 4.584, 24.144], [1.556, 4.926, 18.659], [6.848, 1.349, 18.278], [10.128, 2.192, 22.139], [3.123, 8.688, 23.723], [4.885, 6.651, 20.347], [6.767, 6.37, 18.492], [3.065, 6.416, 18.263], [8.699, 8.672, 19.686], [8.37, 4.585, 24.145], [8.408, 6.262, 20.485], [10.124, 10.162, 22.336], [1.278, 8.724, 20.461], [7.869, 1.012, 13.763], [6.621, 4.91, 22.331], [1.519, 10.075, 18.883], [1.412, 0.94, 20.521], [4.873, 7.391, 24.089], [3.121, 7.44, 22.136], [10.133, 7.442, 22.137], [10.172, 0.51, 18.63], [8.371, 6.025, 22.618], [4.724, 5.015, 16.704], [3.119, 4.912, 22.334], [8.372, 0.774, 22.623], [4.874, 9.833, 24.148], [8.37, 9.834, 24.148], [1.374, 9.838, 24.153], [8.302, 4.81, 18.758], [4.671, 9.96, 16.972], [9.893, 5.64, 15.395], [6.285, 3.892, 19.067], [8.378, 9.441, 14.706], [6.457, 9.156, 18.701], [0.722, 10.689, 11.733], [2.729, 1.211, 18.268], [0.999, 1.916, 16.189], [1.483, 7.256, 15.856], [4.377, 8.856, 12.959], [2.993, 0.759, 12.96], [8.43, 3.452, 20.332], [5.232, 7.248, 11.016], [7.811, 2.478, 16.618], [6.196, 5.186, 14.685], [1.52, 9.858, 16.658], [9.694, 8.379, 15.979]]}, "run_times": ["melt and quench of 2 cells with the learned potential PET-MAD, 64 runs (161 atoms): 1,954 to 5,116 s each on 4 vCPUs (AMD EPYC, Intel Xeon).", "r²SCAN relaxation, 128 runs (161 atoms): 110 to 1,022 s each on 16 vCPUs (AMD EPYC, Intel Xeon).", "HSE06 single point, 4 runs (161 atoms): 421 to 685 s each on 16 vCPUs (AMD EPYC, Intel Xeon)."]}